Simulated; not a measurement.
{"title": "The resistivity that dilute Bi adds to Cu", "method": "Plane-wave PAW DFT in our DFT code, at 570 eV with a Fermi–Dirac smearing of 0.1 eV. In a small cell of 64 sites, r²SCAN relaxed each defect from one or more shaken starts with no symmetry, and the lowest end was searched for lower electronic and magnetic states in each functional but LAK, which is run without spin, and only where r²SCAN finds no moment. A moment that gains under 0.01 eV is dropped. That form, and up to two within 0.2 eV of it, were then relaxed with their symmetry held in a large cell of 216 sites at the crystal's own lattice, which chose between them. The resistivity is that of a lone defect in the infinite metal, to all orders in the large cell's self-consistent potential (on 4×4×4 k-points), and is averaged over its equivalent sites and orientations. One at.% is one defect for each 100 of the crystal's atoms. PBEsol, RPBE and LAK take the same structure, scaled to their own volume of the crystal. It's the cold, dilute limit, with no phonons, clusters or Kondo effect, and with no spin–orbit coupling unless that is named.", "our tests": "In our r²SCAN tests on about ten symmetric defects in six good metals, a denser mesh or a smearing of 0.04 eV changed the resistivity by at most 2%, and a cell of half the size by at most 4% (or 5% for one very weak scatterer). On 28 impurities' places, about twice as many fresh starts of the same kinds found nothing lower by more than about 0.01 eV, but other kinds of start often did. The functionals' spread is no bound on the error. Where H, B, C, N, O, F, P, S, Cl or Ar stands for a host atom, it was also searched from farther off that site. That found a lower form or pair at about one site in five, as their records say. Other guests had that search only in a few roomy hosts. About 600 of the searched sites also had a wider search in VASP, which led to a still lower form or pair at about 4% of them, so some of the rest probably have one too.", "lab check": "This method passed its lab check on elemental metals. The main method differed from the measured residual resistivities of 67 solutes and vacancies, in 12 elemental metals, by 30% on average, where our limit for passing is 35%. The 6 vacancies were off by a factor of 1.6 on average (5 too high), and the 12 solutes in cobalt by a factor of 1.6 on average (11 too low). The worst was a magnetic solute, too low by a factor of 4.9 in r²SCAN, but within a quarter in three other functionals. The main method differed from 6 less certain values, among them Ru's only two, by a factor of 2.3 on average. We found no measurement for Rh, Ir or a compound.", "host": {"formula": "Cu", "structure": "fcc", "space group": "Fm-3m (225)", "a, b and c in r²SCAN, Å": [3.576, 3.576, 3.576]}, "defects": [{"defect": "Bi on the Cu site", "the added resistivity in the dilute limit, in µΩ·cm per at.%, as a mean over directions": {"r²SCAN": 4.46, "PBEsol": 4.32, "RPBE": 4.73, "LAK": 4.9}, "the methods' range, as % of their mean": 13, "that resistivity from the small cell, in r²SCAN": {"relaxed": 4.44, "with the host's atoms left on their sites": 4.41, "relaxed, with spin–orbit coupling": 4.65}, "the relaxed defect, in r²SCAN": {"nearest atoms' distances from it, Å (and those of their sites in the perfect crystal)": ["12 Cu at 2.67 (2.53)"], "largest move of a host atom, Å": 0.14, "swelling of the crystal at a fixed number of sites, Å³, from the stress": 16.8, "Bader charge, e": 0.13}, "search": {"starts": 1}}], "series": ["The resistivity of Bi in place of an atom in conductors for wiring", "The resistivity of foreign atoms on the Cu site of Cu"], "structures, in r²SCAN": {"crystal": {"primitive vectors, Å": [[0.0, 1.7879, 1.7879], [1.7879, 0.0, 1.7879], [1.7879, 1.7879, 0.0]], "atoms, Å": ["Cu 0 0 0"], "supercell, in primitive vectors": [[6, 0, 0], [0, 6, 0], [0, 0, 6]]}, "Bi on the Cu site": {"place in the crystal, Å": [0.0, 0.0, 0.0], "nearest atoms, from there": ["Bi 0 0 0", "Cu 1.887 1.887 0", "Cu -1.887 -1.887 0", "Cu 1.887 0 1.887", "Cu 0 -1.887 1.887", "Cu -1.887 0 -1.887", "Cu 0 1.887 -1.887", "Cu 0 1.887 1.887", "Cu -1.887 0 1.887", "Cu -1.887 1.887 0", "Cu 0 -1.887 -1.887", "Cu 1.887 0 -1.887", "Cu 1.887 -1.887 0", "Cu 0 0 3.597", "Cu 0 3.597 0", "Cu -3.597 0 0", "Cu 3.597 0 0", "Cu 0 -3.597 0", "Cu 0 0 -3.597"]}}, "run_times": ["r²SCAN relaxation of the perfect crystal in our DFT code (1 atoms): 4 s on 8 vCPUs (AMD EPYC).", "r²SCAN relaxations from several starts, without symmetry, in our DFT code (64 atoms): 932 s on 16 vCPUs (Intel Xeon).", "r²SCAN search for lower electronic states in our DFT code (64 atoms): 424 s on 16 vCPUs (Intel Xeon).", "PBEsol stresses of the perfect crystal, for its volume, in our DFT code (1 atoms): 5 s on 8 vCPUs (AMD EPYC).", "PBEsol search for lower electronic states in our DFT code (64 atoms): 151 s on 16 vCPUs (Intel Xeon 6975P-C).", "RPBE stresses of the perfect crystal, for its volume, in our DFT code (1 atoms): 6 s on 8 vCPUs (AMD EPYC).", "RPBE search for lower electronic states in our DFT code (64 atoms): 292 s on 16 vCPUs (AMD EPYC 9755).", "r²SCAN relaxation in our DFT code (216 atoms): 117 s on 16 vCPUs (Intel Xeon 6975P-C).", "r²SCAN residual resistivity in our DFT code, 3 runs (64 to 216 atoms): 44 to 315 s each on 16 vCPUs (AMD EPYC, Intel Xeon, Intel Xeon 6975P-C).", "PBEsol residual resistivity in our DFT code (216 atoms): 669 s on 16 vCPUs (Intel Xeon).", "RPBE residual resistivity in our DFT code (216 atoms): 396 s on 16 vCPUs (Intel Xeon 6975P-C).", "LAK stresses of the perfect crystal, for its volume, in our DFT code (1 atoms): 6 s on 8 vCPUs (AMD EPYC).", "LAK residual resistivity in our DFT code (216 atoms): 329 s on 16 vCPUs (AMD EPYC).", "r²SCAN+SOC residual resistivity in our DFT code (64 atoms): 179 s on 16 vCPUs (AMD EPYC).", "r²SCAN single point on the perfect supercell in our DFT code, 2 runs (64 to 216 atoms): 12 to 35 s each on 16 vCPUs (AMD EPYC).", "PBEsol single point on the perfect supercell in our DFT code (216 atoms): 30 s on 16 vCPUs (AMD EPYC).", "RPBE single point on the perfect supercell in our DFT code (216 atoms): 32 s on 16 vCPUs (AMD EPYC).", "r²SCAN stresses of the perfect crystal, for its volume, in our DFT code (1 atoms): 7 s on 8 vCPUs (AMD EPYC)."]}